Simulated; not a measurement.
{"formula": "AlNb3(PO4)6", "space_group": "R3", "property": "large polarons", "method": {"name": "r²SCAN, by Fröhlich's model and Feynman's solution of it, from the band masses, the Born charges and the vibrations at Γ", "program": "dft", "known_error": "In our tests on six simple semiconductors and halides, the electrons' coupling lay within 20% of the value that follows from measurements in five (listed by Devreese, arXiv:cond-mat/0004497) and was half of it in CuCl (whose measured phonon we took from memory), and holes, edges of d or f bands and compounds of Pb, Bi or Po weren't tested."}, "notes": ["Masses are in electron masses, at the polar phonons' energy from each band edge, and α is the Fröhlich coupling. The model leaves out short-range forces, which can trap a carrier whatever its α.", "Here k is in the reciprocal vectors of the cell that is given.", "The remaining notes are on the crystal's structure and ground state.", "In a wide-gap oxide of Ti, V, Nb, Ta, Mo or W, the gap in r²SCAN is typically 0 to 15% below the measured edge of absorption, by our tests."], "caution": "Some of these results are doubtful; see the notes after them.", "values": {"electron_frohlich_coupling": null, "electron_polaron_binding_meV": null, "electron_polaron_mass_m_e": null, "hole_frohlich_coupling": 7.25, "hole_polaron_binding_meV": null, "hole_polaron_mass_m_e": null, "mean_longitudinal_polar_phonon_meV": 92}, "structure": {"cell": {"a": 8.595, "c": 22.054}, "sites": [["Al", "3a", 0, 0, 0.0007], ["Nb", "3a", 0, 0, 0.2183], ["Nb", "3a", 0, 0, 0.4995], ["Nb", "3a", 0, 0, 0.7163], ["P", "9b", 0.0046, 0.728, 0.1048], ["P", "9b", 0.015, 0.2958, 0.6089], ["O", "9b", 0.0182, 0.1979, 0.2658], ["O", "9b", 0.0413, 0.8443, 0.0506], ["O", "9b", 0.0322, 0.2003, 0.5522], ["O", "9b", 0.036, 0.8299, 0.764], ["O", "9b", 0.1645, 0.697, 0.116], ["O", "9b", 0.1664, 0.4679, 0.3297], ["O", "9b", 0.164, 0.6919, 0.8302], ["O", "9b", 0.1802, 0.4722, 0.6181]], "relaxed_in": "r²SCAN", "starting_structure": "a calculated one from the Materials Project"}, "ground_state": {"method": "r²SCAN", "program": "dft", "energy_above_hull_meV_per_atom": 0, "magnetic_order": "none"}, "notes_on_the_results": {"notes": ["ε∞ is 3.23 and ε₀ is 10.5, and 1/ε∞ − 1/ε₀, as a mean over directions, is 0.214. The longitudinal polar modes that screen most lie between 56 and 157 meV.", "Electrons, at the zone-boundary point k = (0, 0, 1.5): the conductivity mass is 5.0, and α uses ⟨√m⟩² = 6.4. Summed over the polar modes, α is 6.79, and with a mean phonon of 92 meV the length √(ħ/2mω) is 2.6 Å. The polaron is bound by 717 meV, and its mass is 64. The polaron's binding and mass are unsure, since so strongly coupled a carrier may well trap itself and hop, which a large polaron's model doesn't describe. None of these numbers for the electrons counts as a value, since in r²SCAN another valley at a point near k = (0.14, 0.22, 0.39), or a flat stretch of the band, lies within 0.05 eV of their edge, and the model leaves that out.", "Holes, at Γ: the conductivity mass is 6.9, and α uses ⟨√m⟩² = 7.2. Summed over the polar modes, α is 7.25, and with a mean phonon of 92 meV the length √(ħ/2mω) is 2.4 Å. The polaron is bound by 780 meV, and its mass is 140. The polaron's binding and mass count as no value, since so strongly coupled a carrier may well trap itself and hop, which a large polaron's model doesn't describe."]}, "run_times": {"this_property": ["r²SCAN DFPT Γ-point phonons, permittivity and Born charges with their ground state (34 atoms, 25 k-points, further k-points of its own for the field's response): 12 min on 4 vCPUs (Intel Xeon Platinum 8175M).", "r²SCAN single point with band energies, 5 runs (34 atoms, 25 k-points): from 18 s (bands at 15 k-points) to 84 s (bands at 77 k-points) on 16 vCPUs (Intel Xeon), summing to 3.4 min.", "Together these used 1.7 vCPU-hours."]}}